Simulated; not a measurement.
{"property": "capture of carriers at a defect's level", "host": "diamond", "formula": "C", "space_group": "Fd-3m", "defect": "Ge on a site of C next to an interstitial C", "symbol": "Ge_C–C_i", "level": "(+1/0)", "series": ["Capture at the levels of Ge_C–C_i in diamond", "Capture at the (+1/0) level of Ge_C in diamond, alone and with a neighbouring defect", "Capture at the (+1/0) level of C_i in diamond, alone and with a neighbouring defect"], "method": "Every value is calculated by DFT, and not measured, in our plane-wave PAW DFT code. Each is under its method's name: the screened hybrid HSE06; DD-r²SCAN, which is r²SCAN with a share of 1/ε∞ = 0.173 of unscreened exact exchange; the middle-range hybrid HISS; or plain r²SCAN, whose gap is too narrow. The cell has 216 sites, on r²SCAN's lattice, with a shifted 2×2×2 k-mesh and smooth cutoffs centred on 390 eV (HSE06, DD-r²SCAN, HISS and r²SCAN). Each charge's start came from a search of many sites, shapes and spins in r²SCAN and HSE06, on an earlier build, or from further HSE06 relaxations that bettered it. HSE06 relaxed those starts. To find two states that a downhill path joins, one charge's structure is then given the other charge and relaxed. Each method relaxed both states at those spins, and followed each along the line through the minima, with closed shells kept unpolarised. Lower electronic states were searched for at both minima's structures, and not at the other points. The points take a looser SCF tolerance than the default, which moved a test's energy by under 0.2 meV. Where the carrier leaves its orbital on the defect, the difference of the two curves is extended as a straight line. Levels have Kumagai and Oba's correction (Phys. Rev. B 89, 195205), and count from that method's own band edges. Cross-sections follow Alkauskas, Yan and Van de Walle (Phys. Rev. B 90, 075202), on each method's anharmonic curves. All take HSE06's electron–phonon coupling with the bands within 26 meV of the edge, uncorrected for the cell's charge, and a point charge's Sommerfeld factor at HSE06's harmonic mean mass. That analysis is by our own code. There is no spin–orbit coupling, dispersion term, vibrational entropy or narrowing of the gap by vibrations.", "lab_check": {"result": "This kind missed most of the marks that were set before it was compared with measurements. Only its levels passed. The figures are HSE06's, mostly for Si, Ge and GaN, and no gate oxide or silicon nitride was checked.", "levels": "Passed in HSE06 and DD-r²SCAN, and missed in the other two. 55 of 57 were found, and missed by 0.13 eV on average (10% of the gap), and by up to 0.67. DD-r²SCAN's missed by 0.13, HISS's by 0.18 and r²SCAN's by 0.28. Differences within a host missed by 0.14 eV, which is 90% of their mean size, though those over 0.2 eV had the right sign in 93% of pairs. The only three in oxides (Ga₂O₃ and ZnO) were all about 0.4 eV too shallow (34 to 71% of their depth). HSE06's gaps of GaN and AlN are 8% too narrow, and the other hybrids' 5 to 16% too wide. Oxides' gaps may be further off.", "relaxation_energies": "Missed. 20 were too large by 0.17 eV on average (53% of the measured mean), as an offset and not a factor, and the other hybrids' were larger still. In GaN about 0.07 eV of that comes from how the measured ones are defined. Changes within a host were good to 28%, and those over 0.1 eV had the right sign in 96% of pairs. Ten phonon energies were 37% too low, largely as they leave out the ions beyond the cell.", "light": "Missed. All 16 energies were too low, by 0.45 eV on average (17%; DD-r²SCAN's missed by 12% and HISS's by 11%) and by up to 1.3 in ZnO, though changes over 0.2 eV within a host all had the right sign. Ten widths in GaN were within 11% on average, but their order was unreliable.", "cross_sections": "Missed badly. 30 of 44 got a value. The 16 that release under three times their relaxation energy were off by a median factor of 10, and by up to 10⁵. The other 14 were off by a median factor of about 6,000, and by up to 10¹⁰ or more, nearly all too low, as were all 7 at attractive centres.", "barriers": "Missed. The cross-sections' own had a value for only 11, which missed by 0.02 eV on average, or as much as their size. Of the 16 classical barriers on the curves, 8 were under 0.1 eV, and the rest were 0.12 to 2.3 eV. So a high barrier or a small cross-section here doesn't show that the real capture is slow."}, "known_error": "A random sample, of 69 levels of 25 defects, was repeated in HSE06 in a cell about twice as large, at one k-point. In gaps over 2 eV the levels moved by 0.3% of the gap on average, the relaxation energies by 1.5% of their mean and the barriers by 5% of theirs. In narrower gaps those were 1.3%, 7% and 27%, the last mostly in a few cases. Cross-sections typically moved under twofold, but at worst by over 10⁵ (in Ge). By the later, fuller set of those repeats, about one in nine distances between the minima, and one in seven Huang–Rhys factors, moved by 10% or more. Searching 26 crossings in all coordinates changed their barriers by about 20% of their mean, and lowered 5 by over 0.1 eV. In a small cell, VASP's HSE06 repeated 172 sums of the two relaxation energies to 0.3% of their mean in the wider gaps, and to 0.5% in the narrower. In one more it ended in another electronic state, and was 55% higher. A barrier that rests on an extended curve is rough. Searching 61 defects again, with three times the random moves, found a lower state at 7 of their 183 stable charges (4%).", "definitions": "Q is the mass-weighted distance along the straight line from the higher charge's minimum (x = 0) to the lower's (x = 1). A charge's relaxation energy is its energy at the other's structure above its own minimum. Its phonon energy is from the cell's curvature along Q about that minimum, and its Huang–Rhys factor counts the phonons in its relaxation. A barrier on the curves is the least classical energy at which the two states meet, with the carrier at its band's edge. Tunnelling or a crossing off the line can make a real activation energy far lower, and a repulsive centre's field adds to it. Marcus's is (released − λ)²/4λ, for the mean relaxation energy λ, where the two are within twofold. A capture is inverted if it releases more than the final charge's relaxation energy. Light's energies are vertical ones, between the level and that band's edge. They're given where they lie in the gap and both charges keep the carrier on the defect, and don't show that it glows. A width is at half height, for a Gaussian. It takes one vibration along the line for all those in the cell, and so is narrower than they would give wherever soft and stiff ones both take part. A cross-section is for direct capture by many phonons alone, into one final structure, and is the coefficient over √(3kT/m), with the density-of-states mass. It leaves out capture through excited or hydrogen-like states, other vibrations, Auger capture and light, so a real one can be far larger. The carrier is taken to be in its band, though many oxides trap holes by themselves. A host's atom between the sites, with an empty site beside it, has sometimes just swung aside by about 1 Å, with its bonds whole. A small v is a vacancy.", "notes_with_values_in_HSE06_unless_they_name_another_method": ["Some of these results are doubtful; see the notes after them."], "band_gap_eV": {"HSE06": 5.29, "DD-r²SCAN": 5.59, "HISS": 6.02, "r²SCAN": 4.36}, "level_above_valence_band_eV": {"HSE06": 0.96, "DD-r²SCAN": 0.96, "HISS": 1.15, "r²SCAN": 0.47}, "distance_between_the_minima_u½Å": {"HSE06": 0.43, "DD-r²SCAN": 0.38, "HISS": 0.39, "r²SCAN": 0.37}, "longest_move_of_an_atom_Å": {"HSE06": 0.03, "DD-r²SCAN": 0.03, "HISS": 0.03, "r²SCAN": 0.03}, "states": [{"charge": 1, "net_spin_μB": 1, "structure_in_HSE06": "One Ge lies on a 4-fold site of C, with 4 C at 1.78 to 1.82 Å. One C lies 0.67 Å from a 4-fold site of C, with 3 C at 1.30 to 1.39 Å. Those two atoms are 2.63 Å apart. Of the host's other atoms, these have drawn apart: C–C from 1.54 to 2.30 Å and C–C from 1.54 to 2.14 Å.", "relaxation_energy_eV": {"HSE06": 0.12, "DD-r²SCAN": 0.12, "HISS": 0.12, "r²SCAN": 0.11}, "phonon_energy_meV": {"HSE06": 74, "DD-r²SCAN": 83, "HISS": 82, "r²SCAN": 83}, "Huang_Rhys_factor": {"HSE06": 1.6, "DD-r²SCAN": 1.5, "HISS": 1.5, "r²SCAN": 1.4}}, {"charge": 0, "net_spin_μB": 0, "structure_in_HSE06": "One Ge lies on a 4-fold site of C, with 4 C at 1.79 to 1.82 Å. One C lies 0.68 Å from a 4-fold site of C, with 3 C at 1.31 to 1.39 Å. Those two atoms are 2.60 Å apart. Of the host's other atoms, these have drawn apart: C–C from 1.54 to 2.31 Å and C–C from 1.54 to 2.17 Å.", "relaxation_energy_eV": {"HSE06": 0.13, "DD-r²SCAN": 0.13, "HISS": 0.13, "r²SCAN": 0.12}, "phonon_energy_meV": {"HSE06": 77, "DD-r²SCAN": 85, "HISS": 85, "r²SCAN": 86}, "Huang_Rhys_factor": {"HSE06": 1.7, "DD-r²SCAN": 1.5, "HISS": 1.5, "r²SCAN": 1.4}}], "electron_capture": {"reaction": "Ge_C–C_i(+1) + e⁻ → Ge_C–C_i(0)", "centre": "attractive", "energy_released_eV": {"HSE06": 4.33, "DD-r²SCAN": 4.63, "HISS": 4.87, "r²SCAN": 3.89}, "barrier_rests_on_an_extended_curve_in": "HSE06", "barrier_on_the_curves_eV": {"HSE06": "over 2.5", "DD-r²SCAN": "over 2.5", "HISS": "over 2.5", "r²SCAN": "over 2.5"}, "Marcus's_barrier_eV": {"HSE06": "over 2.5", "DD-r²SCAN": "over 2.5", "HISS": "over 2.5", "r²SCAN": "over 2.5"}, "emitted_light_eV": {"HSE06": 4.2, "DD-r²SCAN": 4.5, "HISS": 4.74, "r²SCAN": 3.77}, "its_width_at_0_K_eV": {"HSE06": 0.24, "DD-r²SCAN": 0.25, "HISS": 0.25, "r²SCAN": 0.24}, "absorbed_light_that_frees_the_carrier_eV": {"HSE06": 4.45, "DD-r²SCAN": 4.75, "HISS": 4.99, "r²SCAN": 4.01}, "doubts_on_the_cross_section": "In HSE06 the capture releases over three times its relaxation energy, where one vibration gives far too little, and other routes usually take over. An attractive centre often captures much faster through its hydrogen-like states.", "direct_multiphonon_cross_section_at_300_K_cm²": {"HSE06": "under 1e-24", "DD-r²SCAN": "under 1e-24", "HISS": "under 1e-24", "r²SCAN": "under 1e-24"}, "in_HSE06": {"coupling_eV_per_u½Å": 0.027, "coupling_taken_at": "Ge_C–C_i(0)", "Sommerfeld_factor_at_300_K": 17.0}}, "hole_capture": {"reaction": "Ge_C–C_i(0) + h⁺ → Ge_C–C_i(+1)", "centre": "neutral", "energy_released_eV": {"HSE06": 0.96, "DD-r²SCAN": 0.96, "HISS": 1.15, "r²SCAN": 0.47}, "barrier_rests_on_an_extended_curve_in": "HSE06", "barrier_on_the_curves_eV": {"HSE06": "over 1.9", "HISS": "over 2.5"}, "Marcus's_barrier_eV": {"HSE06": 1.41, "DD-r²SCAN": 1.41, "HISS": 2.13, "r²SCAN": 0.26}, "emitted_light_eV": {"HSE06": 0.84, "DD-r²SCAN": 0.84, "HISS": 1.03, "r²SCAN": 0.35}, "its_width_at_0_K_eV": {"HSE06": 0.21, "DD-r²SCAN": 0.23, "HISS": 0.23, "r²SCAN": 0.23}, "absorbed_light_that_frees_the_carrier_eV": {"HSE06": 1.09, "DD-r²SCAN": 1.09, "HISS": 1.28, "r²SCAN": 0.59}, "direct_multiphonon_cross_section_at_300_K_cm²": {"DD-r²SCAN": 3.6e-21, "HISS": 2e-23, "r²SCAN": 3.8e-17}, "its_range_among_the_hybrids_in_decades": 2.3, "in_HSE06": {"coupling_eV_per_u½Å": 0.029, "coupling_taken_at": "Ge_C–C_i(+1)", "Sommerfeld_factor_at_300_K": 1.0}}, "agreement_between_methods": {"the_level_lies": {"in the gap's lower half": "HSE06, DD-r²SCAN, HISS and r²SCAN"}, "the_lower_barrier_on_the_curves_is": {"the hole's": "DD-r²SCAN and r²SCAN", "neither, within 0.05 eV or both too high": "HISS"}, "the_electron's_capture_is": {"inverted": "HSE06, DD-r²SCAN, HISS and r²SCAN"}, "the_hole's_capture_is": {"inverted": "HSE06, DD-r²SCAN, HISS and r²SCAN"}, "range_of_λ_among_the_hybrids_as_percent_of_its_mean": 0}, "atoms_in_HSE06": {"orbital_that_takes_the_carrier": "By Löwdin's projections at x = 0.5 and one k-point, which can make like atoms differ, it has 62% on C1 (mostly p), and 2% on the half of the atoms that is furthest from the defect.", "bonds_and_near_distances_that_change_most_Å_from_+1_to_0": ["C3–C8 1.542 → 1.509", "C11–C4 1.491 → 1.465", "C3–C9 1.533 → 1.509", "C3–C1 1.357 → 1.375", "C4–Ge1 1.823 → 1.808", "C10–C12 1.518 → 1.503"], "columns": "atom | place at x = 0, in Å from the defect's middle | move to x = 1, in Å | moments at x = 0 and 1, in μB", "nearest_atoms": ["Ge1 | -0.90 0.33 -0.90 | 0.02 -0.01 0.01 | 0.04 0.04", "C1 | 0.90 -0.33 0.90 | 0.00 -0.01 -0.02 | 0.07 -0.42", "C2 | 0.74 0.94 0.70 | 0.00 0.00 0.02 | 0.42 0.38", "C3 | 1.82 -0.76 1.80 | -0.01 -0.03 0.00 | 0.02 -0.03", "C4 | 0.00 -0.95 0.03 | 0.01 -0.02 -0.03 | 0.08 0.03", "C5 | -1.98 1.36 0.07 | 0.01 0.00 0.00 | 0.01 0.01", "C6 | 0.08 1.36 -1.98 | -0.01 0.00 0.00 | 0.01 0.01", "C7 | -1.95 -0.69 -1.96 | 0.00 0.01 0.00 | 0.02 0.02", "C8 | 0.81 -1.56 2.66 | 0.03 0.00 0.00 | 0.00 -0.03", "C9 | 2.67 -1.56 0.80 | 0.00 0.00 0.03 | 0.01 -0.03", "C10 | 1.77 1.42 -0.15 | -0.03 0.01 0.00 | 0.04 0.00", "C11 | 0.87 -1.59 -1.00 | -0.01 -0.01 -0.01 | 0.00 -0.02", "C12 | 0.88 2.25 -1.05 | 0.00 0.01 0.00 | 0.02 0.02"]}, "curves_in_HSE06": {"columns": "x | Q in u½Å | the cell's energy in eV above its own minimum, of Ge_C–C_i(+1) | of Ge_C–C_i(0). Brackets mark a point that the curve leaves out, as one charge's electrons are changing their state there or before it, and a dash one that wasn't obtained.", "points": ["-4.56 | -1.97 | 2.596 | (3.646)", "-3.34 | -1.44 | 1.398 | 2.279", "-2.20 | -0.95 | 0.602 | 1.264", "-1.08 | -0.47 | 0.144 | 0.548", "0.00 | 0.00 | 0.000 | 0.130", "0.25 | 0.11 | 0.007 | 0.074", "0.50 | 0.22 | 0.030 | 0.033", "0.75 | 0.32 | 0.067 | 0.008", "1.00 | 0.43 | 0.117 | 0.000", "2.03 | 0.88 | (0.464) | 0.144", "3.09 | 1.34 | (1.044) | 0.609", "4.15 | 1.79 | (1.937) | 1.409", "5.24 | 2.26 | (3.233) | 2.609"]}, "host_crystal": {"primitive_cell_Å": ["0.0000 1.7799 -1.7799", "-1.7799 -1.7799 0.0000", "0.0000 1.7799 1.7799"], "supercell_matrix": [[-3, 0, 3], [-3, 0, -3], [-3, -6, -3]], "nearest_image_Å": 10.7, "means_over_directions_in_r²SCAN": {"optical_permittivity": 5.78, "static_permittivity": 5.78}, "masses_of_one_band_and_valley_in_HSE06": {"electron": {"density_of_states": 0.48, "harmonic_mean": 0.37}, "hole": {"density_of_states": 0.61, "harmonic_mean": 0.33}}}, "notes_on_the_results": {"notes_with_values_in_HSE06_unless_they_name_another_method": ["In the search for starts Ge_C–C_i(0) had another spin within 0.1 eV, so its spin is undecided.", "In r²SCAN the search's lowest Ge_C–C_i(0) had a net spin of 2 μB, but that method's values here are at HSE06's spin.", "Ge_C–C_i(0) has opposed moments, and may be a broken-symmetry stand-in for its true spin state.", "In HSE06 Ge_C–C_i(+1) changes its electronic state on the way to the valence band, probably as its remaining electron hops to the carrier's atom. Its curve is extended from before that change."]}, "run_times": ["HSE06 relaxation and search for lower electronic states in our DFT code, 3 runs (217 atoms): 23 to 43 s each on one H100.", "HSE06 in our DFT code: both charges' relaxations, the points of both curves, and the searches for lower electronic states (217 atoms): 256 s on one H100.", "HSE06 relaxation of the perfect supercell, and band edges in the primitive cell, in our DFT code (216 atoms): 9 s on one H200.", "HSE06 electron–phonon couplings with the band edges in our DFT code (217 atoms): 129 s on one H100.", "DD-r²SCAN in our DFT code: both charges' relaxations, the points of both curves, and the searches for lower electronic states (217 atoms): 232 s on one H100.", "DD-r²SCAN relaxation of the perfect supercell, and band edges in the primitive cell, in our DFT code (216 atoms): 15 s on one H200.", "HISS in our DFT code: both charges' relaxations, the points of both curves, and the searches for lower electronic states (217 atoms): 221 s on one H100.", "HISS relaxation of the perfect supercell, and band edges in the primitive cell, in our DFT code (216 atoms): 27 s on one H200.", "r²SCAN in our DFT code: both charges' relaxations, the points of both curves, and the searches for lower electronic states (217 atoms): 1,328 s on 32 vCPUs (Intel Xeon 6975P-C).", "r²SCAN relaxation of the perfect supercell, and band edges in the primitive cell, in our DFT code (216 atoms): 27 s on 32 vCPUs (Intel Xeon)."]}